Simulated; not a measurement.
{"material": "amorphous La₀.₇Ga₀.₃O₁.₅ on GaAs", "family": "amorphous insulators on silicon, germanium and other cubic channels", "design": {"channel": "GaAs", "host": "La", "guest": "Ga", "share": 0.3, "nitrogen": 0}, "what": "one periodic stack of amorphous La₀.₇Ga₀.₃O₁.₅ and GaAs(001), with two interfaces", "formula": "Ga63La35As40O87", "method": "A stack is periodic, with two abrupt interfaces on GaAs(001), and has no native oxide, interlayer, hydrogen or fixed charge. Both of the channel's faces end in Ga. The insulator has just enough extra anions to take the electrons of the faces' cut bonds. The insulator was melted and quenched between the faces by the learned potential PET-MAD, with every mass set to 25 u, under restraints that keep the channel whole, its back bonds free of anions, the anions apart and the film unpolarised. Then r²SCAN relaxed it for up to about eight steps at one k-point, with the channel's inner planes held, and lined up the two sides by the potentials at their atoms. The insulator's edges are medians over 6 cells of the glass alone, which PET-MAD quenched and r²SCAN relaxed. They are from PBE0 with 1/ε∞ of exact exchange, in one snapshot of PET-MAD's zero-point and 300 K vibrations. The channel's edges are HSE06's at r²SCAN's lattice, with the valence edge raised as spin–orbit coupling raises r²SCAN's. The code is our DFT code, but for the channel's lattice and spin–orbit shift and the glass's ε∞, which are VASP's.", "check_against_measurements": {"summary": "This method failed its check, against internal photoemission from one group on 12 channels and photoemission from seven groups on silicon. Between channels, a change in the insulator's conduction edge over the channel's valence edge was 0.68 eV off (root mean square), where 0.5 was allowed and predicting no change gives 0.70. A change of insulator was 0.69 eV off for electrons, against 0.64, and 0.87 for holes, against 0.92. Without silica, both were about twice as far off as predicting no change. Against internal photoemission, the conduction edges of insulators other than silica lay 0.5 eV too low on silicon, on average, and 0.5 eV too high on germanium. Barriers for holes were 0.7 eV too high on average, and Al₂O₃'s and HfO₂'s on silicon 0.9 to 2.3 eV too high. Nine of the alloy channels weren't compared, SiGe among them. The channel's gap, which the barrier for electrons subtracts, is unchecked, as are the density, the permittivity and the bonds.", "properties": {}}, "caveats": ["The potential feels no long-range field, and it sets where the ions near the interface end up, and so the interface's dipole. Melting eight pairs again in r²SCAN moved their mean barriers by up to 0.7 eV, and the standard errors leave that out.", "A stack has a gap if r²SCAN gives it over 0.3 eV at its one k-point. The others are averaged in, and the mean is unsound if they are the majority.", "By our own rule, a cell is partly crystallised if its cations' strongest Bragg peak is over half a perfect crystal's. Glassy ones have 0.15 to 0.4 of it, and some lie between.", "The hybrid's gaps of these glasses can miss those of real films by about 2 eV either way. Silica's is 9.9 eV against a measured 8.9 (Afanas'ev and Stesmans, 2000)."], "against_photoemission": "This very pair wasn't compared. In the check's AlLaO₃ on GaAs, the insulator's conduction edge over the channel's valence edge is 0.48 eV above one group's measured value, and the barrier for holes is 0.13 eV below what follows from that group's gap of the insulator. This design may miss by another amount.", "this_stack": {"electron_barrier_ev": 1.904, "hole_barrier_ev": 2.17, "r2scan_gap_at_one_k_point_ev": 1.771}, "mean_of_all_stacks": {"electron_barrier_ev": 1.787, "hole_barrier_ev": 2.287, "percent_with_a_gap": 100.0}, "partly_crystallised": false, "strongest_bragg_peak_of_the_cations": 0.23, "mean_atom_of_the_channel_faces": {"bonds_to_insulator_anions": 1.875, "bonds_to_insulator_cations": 0.0, "bonds_along_the_face": 0.0, "share_with_under_four_bonds": 0.125}, "largest_force_left_ev_angstrom": 0.633, "quench_ps": 13.8, "structure_from_learned_potential": {"lattice_angstrom": [[11.336, 0.0, 0.0], [0.0, 11.336, 0.0], [0.0, 0.0, 33.109]], "sites_fractional": [["Ga", 0.0205, 0.0065, 0.4248], ["Ga", 0.2158, 0.2358, 0.4296], ["Ga", 0.9861, 0.4897, 0.4303], ["Ga", 0.2885, 0.7756, 0.415], ["Ga", 0.4567, 0.9837, 0.4344], ["Ga", 0.77, 0.278, 0.427], ["Ga", 0.52, 0.5039, 0.4265], ["Ga", 0.7172, 0.7159, 0.4319], ["As", 0.1175, 0.3762, 0.3859], ["As", 0.3669, 0.1283, 0.388], ["As", 0.1254, 0.87, 0.3823], ["As", 0.382, 0.6147, 0.3831], ["As", 0.628, 0.3729, 0.3828], ["As", 0.8718, 0.1213, 0.388], ["As", 0.6148, 0.8753, 0.3924], ["As", 0.8703, 0.6256, 0.3877], ["Ga", 0.9967, 0.2473, 0.3429], ["Ga", 0.2517, 0.004, 0.3414], ["Ga", 0.9937, 0.7439, 0.342], ["Ga", 0.2462, 0.496, 0.3421], ["Ga", 0.4972, 0.2464, 0.3428], ["Ga", 0.7431, 0.9949, 0.3452], ["Ga", 0.504, 0.7537, 0.3428], ["Ga", 0.7527, 0.5018, 0.3418], ["As", 0.125, 0.125, 0.2996], ["As", 0.375, 0.375, 0.2996], ["As", 0.125, 0.625, 0.2996], ["As", 0.375, 0.875, 0.2996], ["As", 0.625, 0.125, 0.2996], ["As", 0.875, 0.375, 0.2996], ["As", 0.625, 0.625, 0.2996], ["As", 0.875, 0.875, 0.2996], ["Ga", 0.0, 0.0, 0.2568], ["Ga", 0.25, 0.25, 0.2568], ["Ga", 0.0, 0.5, 0.2568], ["Ga", 0.25, 0.75, 0.2568], ["Ga", 0.5, 0.0, 0.2568], ["Ga", 0.75, 0.25, 0.2568], ["Ga", 0.5, 0.5, 0.2568], ["Ga", 0.75, 0.75, 0.2568], ["As", 0.125, 0.375, 0.214], ["As", 0.375, 0.125, 0.214], ["As", 0.125, 0.875, 0.214], ["As", 0.375, 0.625, 0.214], ["As", 0.625, 0.375, 0.214], ["As", 0.875, 0.125, 0.214], ["As", 0.625, 0.875, 0.214], ["As", 0.875, 0.625, 0.214], ["Ga", 0.0, 0.25, 0.1712], ["Ga", 0.25, 0.0, 0.1712], ["Ga", 0.0, 0.75, 0.1712], ["Ga", 0.25, 0.5, 0.1712], ["Ga", 0.5, 0.25, 0.1712], ["Ga", 0.75, 0.0, 0.1712], ["Ga", 0.5, 0.75, 0.1712], ["Ga", 0.75, 0.5, 0.1712], ["As", 0.125, 0.125, 0.1284], ["As", 0.375, 0.375, 0.1284], ["As", 0.125, 0.625, 0.1284], ["As", 0.375, 0.875, 0.1284], ["As", 0.625, 0.125, 0.1284], ["As", 0.875, 0.375, 0.1284], ["As", 0.625, 0.625, 0.1284], ["As", 0.875, 0.875, 0.1284], ["Ga", 0.0051, 0.996, 0.0866], ["Ga", 0.2506, 0.2494, 0.0845], ["Ga", 0.0018, 0.4988, 0.0854], ["Ga", 0.2592, 0.7422, 0.0856], ["Ga", 0.5004, 0.004, 0.0828], ["Ga", 0.7498, 0.2465, 0.0847], ["Ga", 0.5015, 0.5024, 0.0848], ["Ga", 0.7466, 0.7525, 0.0847], ["As", 0.1313, 0.3799, 0.0433], ["As", 0.3721, 0.1278, 0.0383], ["As", 0.1315, 0.8671, 0.0453], ["As", 0.3963, 0.6385, 0.0406], ["As", 0.6168, 0.3688, 0.0417], ["As", 0.8854, 0.1225, 0.0444], ["As", 0.6282, 0.8805, 0.0388], ["As", 0.8752, 0.628, 0.0439], ["Ga", 0.9966, 0.2598, 0.0019], ["Ga", 0.2596, 0.977, 0.0001], ["Ga", 0.9944, 0.764, 0.0018], ["Ga", 0.2638, 0.5109, 0.0041], ["Ga", 0.4633, 0.2848, 0.9946], ["Ga", 0.7809, 0.9864, 0.0006], ["Ga", 0.4967, 0.7856, 0.9878], ["Ga", 0.7681, 0.4764, 0.0061], ["O", 0.6523, 0.9445, 0.5961], ["O", 0.6936, 0.975, 0.4883], ["O", 0.0268, 0.3397, 0.5276], ["La", 0.3618, 0.2495, 0.7272], ["La", 0.0691, 0.7485, 0.5237], ["O", 0.5751, 0.745, 0.9417], ["O", 0.8977, 0.5804, 0.8862], ["O", 0.2837, 0.7453, 0.5477], ["O", 0.2321, 0.4195, 0.7582], ["O", 0.0285, 0.6964, 0.9522], ["La", 0.5679, 0.8107, 0.8508], ["La", 0.4513, 0.2657, 0.5033], ["O", 0.8117, 0.5932, 0.5486], ["O", 0.2327, 0.2874, 0.4834], ["La", 0.9048, 0.272, 0.7196], ["La", 0.8877, 0.5924, 0.6182], ["La", 0.7794, 0.7206, 0.9333], ["O", 0.8948, 0.0661, 0.7153], ["La", 0.3813, 0.9249, 0.6761], ["O", 0.2181, 0.6788, 0.7138], ["O", 0.1231, 0.4715, 0.9196], ["O", 0.9895, 0.3114, 0.8595], ["O", 0.5035, 0.9778, 0.8802], ["O", 0.8667, 0.1044, 0.5262], ["La", 0.4455, 0.5979, 0.5188], ["La", 0.045, 0.7273, 0.875], ["Ga", 0.7119, 0.1241, 0.5087], ["O", 0.2515, 0.1329, 0.7837], ["O", 0.7295, 0.5272, 0.955], ["O", 0.6641, 0.9278, 0.8022], ["La", 0.1162, 0.1418, 0.8373], ["La", 0.5762, 0.5226, 0.6727], ["La", 0.5424, 0.129, 0.6167], ["O", 0.8694, 0.3897, 0.451], ["La", 0.7765, 0.4208, 0.5164], ["La", 0.8496, 0.631, 0.7369], ["O", 0.4389, 0.3095, 0.794], ["La", 0.6256, 0.1324, 0.9083], ["O", 0.6203, 0.6028, 0.4554], ["O", 0.8365, 0.3661, 0.5833], ["O", 0.221, 0.357, 0.8401], ["Ga", 0.1514, 0.4234, 0.5033], ["O", 0.8836, 0.3731, 0.9915], ["O", 0.5912, 0.7442, 0.533], ["La", 0.5159, 0.9321, 0.5357], ["O", 0.1383, 0.2396, 0.6944], ["O", 0.8614, 0.8475, 0.5463], ["La", 0.865, 0.0257, 0.5963], ["O", 0.0515, 0.6598, 0.5798], ["O", 0.023, 0.2164, 0.9493], ["O", 0.394, 0.5689, 0.81], ["O", 0.1052, 0.9296, 0.8783], ["O", 0.3656, 0.7878, 0.8421], ["O", 0.3871, 0.5, 0.8901], ["O", 0.7545, 0.1647, 0.6351], ["Ga", 0.9065, 0.9136, 0.6963], ["O", 0.1627, 0.6249, 0.8285], ["O", 0.9905, 0.9395, 0.4757], ["O", 0.2377, 0.7011, 0.9058], ["Ga", 0.4897, 0.4002, 0.5848], ["La", 0.2238, 0.2441, 0.6305], ["O", 0.8495, 0.8339, 0.882], ["La", 0.6118, 0.4041, 0.774], ["O", 0.7328, 0.3247, 0.8954], ["La", 0.2349, 0.5726, 0.6008], ["O", 0.6624, 0.6238, 0.8663], ["O", 0.8863, 0.8708, 0.9796], ["O", 0.2878, 0.919, 0.7331], ["Ga", 0.1277, 0.7596, 0.6761], ["O", 0.6639, 0.5662, 0.7329], ["Ga", 0.8416, 0.9164, 0.4946], ["O", 0.0768, 0.9073, 0.7879], ["O", 0.9777, 0.4642, 0.7402], ["O", 0.4608, 0.0656, 0.4819], ["O", 0.3483, 0.3908, 0.9795], ["O", 0.7926, 0.4361, 0.6663], ["O", 0.3696, 0.8522, 0.4533], ["O", 0.1185, 0.1163, 0.4476], ["Ga", 0.8027, 0.5848, 0.8408], ["O", 0.2953, 0.4212, 0.6531], ["O", 0.3972, 0.2665, 0.578], ["La", 0.119, 0.0529, 0.7383], ["La", 0.6716, 0.0281, 0.7391], ["La", 0.4404, 0.1089, 0.8186], ["Ga", 0.3168, 0.625, 0.8589], ["La", 0.8756, 0.9002, 0.8132], ["O", 0.842, 0.8858, 0.6465], ["O", 0.2579, 0.4945, 0.5362], ["O", 0.8016, 0.4524, 0.8088], ["O", 0.7648, 0.0533, 0.9509], ["O", 0.1698, 0.0022, 0.9557], ["O", 0.5902, 0.3486, 0.6249], ["La", 0.9221, 0.3954, 0.9203], ["La", 0.2711, 0.3352, 0.9092], ["O", 0.5872, 0.9211, 0.6786], ["O", 0.829, 0.8383, 0.737], ["O", 0.0386, 0.1732, 0.5916], ["O", 0.9065, 0.0726, 0.8548], ["O", 0.3829, 0.9661, 0.592], ["La", 0.5843, 0.4643, 0.9099], ["La", 0.2986, 0.9265, 0.9045], ["O", 0.2901, 0.1307, 0.8758], ["O", 0.8881, 0.6868, 0.8074], ["O", 0.9975, 0.2254, 0.78], ["O", 0.8062, 0.7575, 0.4771], ["Ga", 0.6809, 0.8437, 0.6404], ["Ga", 0.7493, 0.7289, 0.531], ["La", 0.0521, 0.4384, 0.8084], ["O", 0.5979, 0.1402, 0.5477], ["O", 0.3737, 0.1274, 0.6631], ["Ga", 0.7522, 0.3241, 0.6293], ["O", 0.1239, 0.9379, 0.5561], ["O", 0.0704, 0.425, 0.6183], ["O", 0.4912, 0.0955, 0.7472], ["Ga", 0.1731, 0.6051, 0.9477], ["O", 0.697, 0.683, 0.6416], ["O", 0.0668, 0.9045, 0.6871], ["Ga", 0.327, 0.4234, 0.8042], ["La", 0.0762, 0.1173, 0.5184], ["La", 0.1483, 0.4806, 0.7001], ["O", 0.2386, 0.7909, 0.6342], ["La", 0.2392, 0.7704, 0.7788], ["Ga", 0.9964, 0.3289, 0.5824], ["O", 0.6128, 0.187, 0.8411], ["O", 0.5068, 0.2689, 0.9409], ["O", 0.6863, 0.2509, 0.4755], ["O", 0.3773, 0.8878, 0.9742], ["O", 0.4436, 0.5522, 0.592], ["Ga", 0.2527, 0.8708, 0.5829], ["La", 0.8118, 0.2395, 0.8292], ["O", 0.0731, 0.5425, 0.4744], ["O", 0.0054, 0.6496, 0.6735], ["La", 0.9742, 0.0205, 0.925], ["O", 0.4329, 0.4443, 0.4675], ["O", 0.7366, 0.2369, 0.757], ["O", 0.5156, 0.377, 0.7142], ["O", 0.5717, 0.4199, 0.5359]]}, "structure_after_r2scan": {"lattice_angstrom": [[11.336, 0.0, 0.0], [0.0, 11.336, 0.0], [0.0, 0.0, 33.109]], "sites_fractional": [["Ga", 0.0221, 0.0062, 0.4239], ["Ga", 0.2179, 0.2366, 0.4283], ["Ga", 0.9874, 0.4912, 0.4297], ["Ga", 0.2906, 0.7752, 0.4152], ["Ga", 0.4604, 0.9859, 0.4341], ["Ga", 0.7712, 0.2797, 0.4263], ["Ga", 0.5245, 0.5055, 0.4267], ["Ga", 0.7222, 0.7177, 0.4323], ["As", 0.1182, 0.377, 0.3852], ["As", 0.3692, 0.1291, 0.3876], ["As", 0.128, 0.8698, 0.3819], ["As", 0.3842, 0.6154, 0.3829], ["As", 0.6291, 0.3735, 0.3821], ["As", 0.8721, 0.1216, 0.3879], ["As", 0.617, 0.8753, 0.3925], ["As", 0.8722, 0.6271, 0.3872], ["Ga", 0.9968, 0.2472, 0.3429], ["Ga", 0.2531, 0.0047, 0.3415], ["Ga", 0.9951, 0.7446, 0.3419], ["Ga", 0.2472, 0.497, 0.3422], ["Ga", 0.498, 0.2471, 0.3426], ["Ga", 0.7435, 0.9949, 0.3453], ["Ga", 0.5053, 0.7551, 0.343], ["Ga", 0.7538, 0.5028, 0.3419], ["As", 0.125, 0.125, 0.2996], ["As", 0.375, 0.375, 0.2996], ["As", 0.125, 0.625, 0.2996], ["As", 0.375, 0.875, 0.2996], ["As", 0.625, 0.125, 0.2996], ["As", 0.875, 0.375, 0.2996], ["As", 0.625, 0.625, 0.2996], ["As", 0.875, 0.875, 0.2996], ["Ga", 0.0, 0.0, 0.2568], ["Ga", 0.25, 0.25, 0.2568], ["Ga", 0.0, 0.5, 0.2568], ["Ga", 0.25, 0.75, 0.2568], ["Ga", 0.5, 0.0, 0.2568], ["Ga", 0.75, 0.25, 0.2568], ["Ga", 0.5, 0.5, 0.2568], ["Ga", 0.75, 0.75, 0.2568], ["As", 0.125, 0.375, 0.214], ["As", 0.375, 0.125, 0.214], ["As", 0.125, 0.875, 0.214], ["As", 0.375, 0.625, 0.214], ["As", 0.625, 0.375, 0.214], ["As", 0.875, 0.125, 0.214], ["As", 0.625, 0.875, 0.214], ["As", 0.875, 0.625, 0.214], ["Ga", 0.0, 0.25, 0.1712], ["Ga", 0.25, 0.0, 0.1712], ["Ga", 0.0, 0.75, 0.1712], ["Ga", 0.25, 0.5, 0.1712], ["Ga", 0.5, 0.25, 0.1712], ["Ga", 0.75, 0.0, 0.1712], ["Ga", 0.5, 0.75, 0.1712], ["Ga", 0.75, 0.5, 0.1712], ["As", 0.125, 0.125, 0.1284], ["As", 0.375, 0.375, 0.1284], ["As", 0.125, 0.625, 0.1284], ["As", 0.375, 0.875, 0.1284], ["As", 0.625, 0.125, 0.1284], ["As", 0.875, 0.375, 0.1284], ["As", 0.625, 0.625, 0.1284], ["As", 0.875, 0.875, 0.1284], ["Ga", 0.0025, 0.9989, 0.087], ["Ga", 0.2545, 0.2453, 0.0851], ["Ga", 0.9989, 0.501, 0.0868], ["Ga", 0.2564, 0.7439, 0.0854], ["Ga", 0.5003, 0.0029, 0.083], ["Ga", 0.7477, 0.2496, 0.0849], ["Ga", 0.496, 0.5052, 0.0833], ["Ga", 0.7462, 0.7527, 0.0852], ["As", 0.1151, 0.3645, 0.046], ["As", 0.3774, 0.1277, 0.0379], ["As", 0.1331, 0.875, 0.0465], ["As", 0.3793, 0.6373, 0.035], ["As", 0.6211, 0.3767, 0.0414], ["As", 0.8774, 0.1204, 0.0447], ["As", 0.6246, 0.8763, 0.0391], ["As", 0.878, 0.6308, 0.0451], ["Ga", 0.9842, 0.252, 0.0003], ["Ga", 0.2609, 0.9793, 0.9998], ["Ga", 0.9944, 0.7717, 0.0052], ["Ga", 0.2549, 0.4767, 0.01], ["Ga", 0.4754, 0.2851, 0.9956], ["Ga", 0.7752, 0.9848, 0.0002], ["Ga", 0.5011, 0.7907, 0.9842], ["Ga", 0.7738, 0.4845, 0.0055], ["O", 0.655, 0.9478, 0.5935], ["O", 0.6911, 0.9768, 0.4865], ["O", 0.0307, 0.3394, 0.5253], ["La", 0.3658, 0.2571, 0.7253], ["La", 0.0659, 0.7529, 0.521], ["O", 0.5834, 0.7485, 0.9397], ["O", 0.9343, 0.591, 0.8814], ["O", 0.2907, 0.7475, 0.5455], ["O", 0.2318, 0.4314, 0.759], ["O", 0.0294, 0.7069, 0.9552], ["La", 0.5759, 0.8207, 0.8518], ["La", 0.4486, 0.2689, 0.5033], ["O", 0.8132, 0.5983, 0.5473], ["O", 0.2345, 0.2882, 0.482], ["La", 0.8993, 0.2849, 0.721], ["La", 0.8906, 0.5939, 0.6161], ["La", 0.7953, 0.7327, 0.9311], ["O", 0.8995, 0.074, 0.7198], ["La", 0.3762, 0.9302, 0.6733], ["O", 0.2232, 0.6883, 0.7098], ["O", 0.1506, 0.4717, 0.9437], ["O", 0.995, 0.3271, 0.8611], ["O", 0.5093, 0.9871, 0.8807], ["O", 0.8656, 0.0994, 0.5222], ["La", 0.4442, 0.6028, 0.5189], ["La", 0.0575, 0.7616, 0.8591], ["Ga", 0.7081, 0.1268, 0.5068], ["O", 0.2496, 0.1386, 0.7868], ["O", 0.7484, 0.5396, 0.9537], ["O", 0.6618, 0.9424, 0.8011], ["La", 0.1207, 0.1602, 0.8406], ["La", 0.5826, 0.5284, 0.6699], ["La", 0.5426, 0.1307, 0.6158], ["O", 0.869, 0.3928, 0.4495], ["La", 0.7678, 0.4304, 0.5139], ["La", 0.8507, 0.6437, 0.7345], ["O", 0.4379, 0.312, 0.7918], ["La", 0.6289, 0.1448, 0.9085], ["O", 0.6305, 0.5995, 0.455], ["O", 0.8325, 0.3641, 0.5797], ["O", 0.2271, 0.3722, 0.8432], ["Ga", 0.1543, 0.4252, 0.502], ["O", 0.8828, 0.3748, 0.9917], ["O", 0.5931, 0.7467, 0.5309], ["La", 0.5164, 0.9335, 0.5347], ["O", 0.1432, 0.2425, 0.695], ["O", 0.8627, 0.8526, 0.5458], ["La", 0.8628, 0.0327, 0.5944], ["O", 0.0524, 0.6659, 0.5777], ["O", 0.0126, 0.2168, 0.9475], ["O", 0.4196, 0.5606, 0.8101], ["O", 0.1168, 0.9532, 0.8765], ["O", 0.3772, 0.7905, 0.8413], ["O", 0.3962, 0.5172, 0.892], ["O", 0.7548, 0.1681, 0.6355], ["Ga", 0.9088, 0.9265, 0.6962], ["O", 0.1827, 0.6284, 0.8247], ["O", 0.993, 0.9392, 0.4742], ["O", 0.2355, 0.7128, 0.9017], ["Ga", 0.4862, 0.4032, 0.5851], ["La", 0.2207, 0.2481, 0.6296], ["O", 0.8639, 0.8467, 0.8795], ["La", 0.6046, 0.4273, 0.7747], ["O", 0.7431, 0.3378, 0.8969], ["La", 0.2336, 0.5762, 0.5996], ["O", 0.6841, 0.6373, 0.8685], ["O", 0.8866, 0.8736, 0.9812], ["O", 0.2879, 0.9336, 0.7321], ["Ga", 0.1257, 0.7683, 0.6737], ["O", 0.6648, 0.5795, 0.7313], ["Ga", 0.843, 0.9272, 0.4946], ["O", 0.0823, 0.8888, 0.7896], ["O", 0.978, 0.476, 0.7395], ["O", 0.4588, 0.0693, 0.4812], ["O", 0.35, 0.3802, 0.9827], ["O", 0.7942, 0.4404, 0.6634], ["O", 0.3758, 0.8527, 0.4518], ["O", 0.1204, 0.1172, 0.4452], ["Ga", 0.8197, 0.597, 0.8407], ["O", 0.2898, 0.4258, 0.6515], ["O", 0.3931, 0.2708, 0.5773], ["La", 0.12, 0.0646, 0.7402], ["La", 0.6695, 0.0381, 0.7361], ["La", 0.4472, 0.1157, 0.8174], ["Ga", 0.3323, 0.6304, 0.8552], ["La", 0.8706, 0.918, 0.8088], ["O", 0.8409, 0.9015, 0.6469], ["O", 0.2607, 0.4939, 0.5356], ["O", 0.8022, 0.4653, 0.8092], ["O", 0.7599, 0.0459, 0.9497], ["O", 0.1709, 0.0076, 0.956], ["O", 0.5896, 0.3503, 0.6242], ["La", 0.9288, 0.406, 0.9209], ["La", 0.2972, 0.3408, 0.9103], ["O", 0.583, 0.932, 0.6748], ["O", 0.8253, 0.85, 0.7355], ["O", 0.0367, 0.1757, 0.5894], ["O", 0.9075, 0.084, 0.8533], ["O", 0.385, 0.9679, 0.5909], ["La", 0.5984, 0.4804, 0.9096], ["La", 0.3054, 0.9435, 0.9043], ["O", 0.303, 0.1474, 0.879], ["O", 0.8926, 0.7012, 0.805], ["O", 0.9998, 0.24, 0.7811], ["O", 0.8111, 0.7634, 0.4765], ["Ga", 0.6829, 0.8515, 0.6391], ["Ga", 0.7518, 0.7354, 0.5299], ["La", 0.0542, 0.4504, 0.8075], ["O", 0.5982, 0.1452, 0.5467], ["O", 0.3734, 0.1323, 0.6611], ["Ga", 0.7521, 0.3265, 0.627], ["O", 0.1306, 0.942, 0.5521], ["O", 0.0648, 0.4293, 0.6156], ["O", 0.491, 0.1026, 0.7458], ["Ga", 0.1566, 0.6269, 0.9375], ["O", 0.7026, 0.6911, 0.6408], ["O", 0.0685, 0.9133, 0.6872], ["Ga", 0.3293, 0.4269, 0.804], ["La", 0.0789, 0.1193, 0.5163], ["La", 0.1495, 0.4872, 0.6996], ["O", 0.2349, 0.7968, 0.6313], ["La", 0.2517, 0.7766, 0.7737], ["Ga", 0.9936, 0.3312, 0.5794], ["O", 0.6123, 0.204, 0.8429], ["O", 0.5111, 0.2847, 0.9407], ["O", 0.6844, 0.2547, 0.474], ["O", 0.3785, 0.8901, 0.9733], ["O", 0.4442, 0.5565, 0.5932], ["Ga", 0.2551, 0.8731, 0.5802], ["La", 0.8127, 0.2537, 0.8291], ["O", 0.0772, 0.5449, 0.473], ["O", 0.0056, 0.6574, 0.6718], ["La", 0.9731, 0.0226, 0.9235], ["O", 0.4341, 0.4481, 0.4668], ["O", 0.7334, 0.2502, 0.7573], ["O", 0.511, 0.394, 0.714], ["O", 0.5684, 0.4242, 0.5362]]}, "definitions": "The barrier for holes is the channel's valence edge less the insulator's, and that for electrons is the insulator's conduction edge less the channel's. By our own rule, the glass's valence edge passes over one filled level for every 20 anions, which in oxides usually puts it 0.2 to 0.7 eV under the highest, and with nitrogen can put it further. Its conduction edge passes over up to as many empty levels that are spread over fewer than ten atoms.", "run_times": ["r²SCAN and HSE06 on the channel's crystal in our DFT code (8 atoms): 46 s on 16 vCPUs (Intel Xeon).", "melt, quench and vibrations of the glass with PET-MAD, 6 runs (100 atoms): 1,603 to 2,159 s each on 4 vCPUs (AMD EPYC).", "r²SCAN relaxation of the glass in our DFT code, 6 runs (100 atoms): 119 to 457 s each on 16 vCPUs (AMD EPYC, Intel Xeon).", "levels of the glass in our DFT code, once with HSE06 and twice with dielectric-dependent PBE0, 6 runs (100 atoms): 349 to 1,596 s each on 16 vCPUs (AMD EPYC, Intel Xeon).", "melt and quench of the insulator on the channel with PET-MAD, 10 runs (225 atoms): 536 to 1,262 s each on 16 vCPUs (AMD EPYC, Intel Xeon).", "r²SCAN relaxation of the stack in our DFT code, 10 runs (225 atoms): 290 to 1,063 s each on 16 vCPUs (AMD EPYC, Intel Xeon)."]}